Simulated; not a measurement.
{"formula": "NiMnV4O12", "space_group": "C2", "property": "dielectric response", "method": {"name": "r²SCAN+U (U = 2.4 eV on Ni, 1.7 eV on Mn and 1 eV on V) finite displacements for the vibrations and the Born charges, by forces and Berry phases, and HSE06 perturbation theory for the electronic permittivity, at 0 K, in its magnetic order", "program": "dft", "known_error": "In our tests of this method on magnetic insulators in which HSE06 gave a value, most of them with a U, the electronic permittivity was typically 5% from the measured one (12 crystals, whose mean errors reached 10%), and the static one typically 7% (15, many measured at room temperature, whose mean errors reached 21%)."}, "notes": ["Perturbation theory here doesn't take r²SCAN with spin, so the electronic permittivity is HSE06's, on the same structure.", "The indices and the reflectance, at normal incidence, hold well below the gap and above the vibrations, and the polarisability is by Clausius and Mossotti's relation. A single permittivity is a mean over directions, and the single index and the reflectance follow from the mean electronic permittivity. The principal indices are listed lowest first, and the birefringence is their spread.", "Tensors have x along a and y in the plane of a and b, and a Born tensor is that of the atom at its site's listed position, with a row for each direction of the field. An element's sites are numbered in the structure's order.", "The listed frequencies are harmonic, at Γ and transverse, with each degenerate set given once. Stability away from Γ wasn't calculated.", "The static permittivity is for a cell that keeps its shape, so it leaves out any part from a piezoelectric strain.", "The remaining notes are on the crystal's structure and ground state.", "In our tests on oxides, the gap in r²SCAN with a U missed measured ones by 0.5 eV on average, and was about as often too wide as too narrow.", "r²SCAN+U can choose the wrong magnetic order, or give one to a crystal that really has none."], "values": {"static_permittivity": 8.65, "electronic_permittivity": 4.11, "ionic_permittivity": 4.53, "refractive_index": 2.03, "principal_refractive_indices": [2.009, 2.015, 2.06], "birefringence": 0.051, "reflectance_below_the_gap": 0.115, "electronic_polarisability_Å3_per_formula_unit": 29.6, "static_permittivity_tensor": [[7.51, 0, -0.66], [0, 7.58, 0], [-0.66, 0, 10.8]], "electronic_permittivity_tensor": [[4.05, 0, -0.05], [0, 4.06, 0], [-0.05, 0, 4.23]], "born_charges_e": [{"site": "Ni", "mean": 2.6, "tensor": [[2.93, 0, 0.37], [0, 2.65, 0], [0.3, 0, 2.23]]}, {"site": "Mn", "mean": 2.71, "tensor": [[3.11, 0, 0.32], [0, 2.73, 0], [0.18, 0, 2.29]]}, {"site": "V1", "mean": 4.41, "tensor": [[3.74, 0.72, -0.74], [0.16, 4.03, -0.2], [-0.69, 0.31, 5.47]]}, {"site": "V2", "mean": 4.38, "tensor": [[3.66, -0.63, -0.56], [0.03, 4.03, 0.06], [-0.71, -0.34, 5.43]]}, {"site": "O1", "mean": -1.71, "tensor": [[-2.6, -0.33, -0.85], [-0.41, -0.99, 0.23], [-0.68, -0.03, -1.54]]}, {"site": "O2", "mean": -1.69, "tensor": [[-2.72, 0.45, -0.67], [0.5, -1.0, -0.22], [-0.52, 0.01, -1.36]]}, {"site": "O3", "mean": -2.37, "tensor": [[-1.34, -0.79, 1.21], [-0.65, -1.47, 1.57], [1.25, 2.22, -4.29]]}, {"site": "O4", "mean": -2.34, "tensor": [[-1.22, 0.79, 1.26], [0.56, -1.46, -1.52], [1.23, -2.16, -4.35]]}, {"site": "O5", "mean": -1.68, "tensor": [[-1.29, -1.42, 0.02], [-0.88, -2.92, -0.01], [-0.08, -0.45, -0.83]]}, {"site": "O6", "mean": -1.65, "tensor": [[-1.25, 1.3, -0.01], [0.78, -2.91, 0.01], [-0.04, 0.36, -0.8]]}], "infrared_active_frequencies_cm-1": [76, 84, 89, 112, 120, 135, 138, 154, 156, 167, 180, 193, 201, 214, 216, 229, 239, 244, 264, 272, 272, 280, 291, 292, 295, 310, 331, 337, 344, 361, 362, 371, 381, 381, 405, 494, 537, 596, 596, 668, 675, 785, 810, 827, 870, 900, 909, 935, 941, 952, 961], "permittivity_that_each_adds": [0.01, 0.17, 0.03, 0.27, 0.02, 0.01, 0.02, 0.26, 0.0, 0.12, 0.02, 0.0, 0.01, 0.06, 0.11, 0.02, 0.01, 0.0, 0.03, 0.26, 0.03, 0.14, 0.07, 0.07, 0.03, 0.05, 0.31, 0.01, 0.0, 0.01, 0.0, 0.0, 0.0, 0.0, 0.13, 0.03, 0.0, 0.0, 0.0, 1.43, 0.0, 0.08, 0.0, 0.34, 0.0, 0.25, 0.0, 0.03, 0.0, 0.04, 0.03], "other_optical_frequencies_cm-1": [], "highest_polar_longitudinal_frequency_cm-1": 1028}, "structure": {"cell": {"a": 10.02, "b": 8.99, "c": 5.796, "beta": 110.91}, "sites": [["Ni", "2a", 0, -0.001, 0], ["Mn", "2b", 0, 0.828, 0.5], ["V", "4c", 0.2011, 0.3229, 0.9902], ["V", "4c", 0.2045, 0.5039, 0.4973], ["O", "4c", 0.1155, 0.9921, 0.3778], ["O", "4c", 0.1188, 0.8334, 0.9024], ["O", "4c", 0.1359, 0.4074, 0.696], ["O", "4c", 0.143, 0.423, 0.2], ["O", "4c", 0.1433, 0.1503, 0.9696], ["O", "4c", 0.1523, 0.6783, 0.4775]], "relaxed_in": "r²SCAN+U (U = 2.4 eV on Ni, 1.7 eV on Mn and 1 eV on V)", "starting_structure": "a calculated one from the Materials Project"}, "ground_state": {"method": "r²SCAN+U", "program": "dft", "energy_above_hull_meV_per_atom": 1, "magnetic_order": "ferromagnetic"}, "notes_on_the_results": {"notes": ["Of the 4.53 that the ions add to the mean permittivity, 1.43 comes from the vibration at 668 cm⁻¹ (kinetic energy 80% O and 20% V). The lowest vibration that adds 0.1 or more is at 84 cm⁻¹ (77% O and 15% V), and adds 0.17. The polar vibrations' mean frequency, weighted by what each adds and taken over inverse squares, is 225 cm⁻¹.", "The lowest optical vibration's kinetic energy is 61% O and 35% V, and the highest one's 76% O and 24% V.", "For comparison, the crystal was relaxed again and calculated wholly in PBEsol, with a U of 3.9 eV on Mn, 6.2 eV on Ni and 2.4 eV on V. Its volume there is 0.9% larger. Its gap on the k-mesh is then 2.02 eV. That gives a mean electronic permittivity of 4.55 and a static one of 9.37, with the lowest vibration at 67 cm⁻¹. That relaxation, and any run in PBEsol with phonons or Berry phases, count in this record's times, but not in its values."]}, "run_times": {"this_property": ["r²SCAN+U finite-difference Γ-point phonons with their ground state (18 atoms, 60 k-points, spin-polarised): 17 min on 16 vCPUs (Intel Xeon).", "r²SCAN+U single point with Berry-phase polarisation, 55 runs (18 atoms, 5×5×5 k-mesh, spin-polarised): 27 s to 1.7 min each on 16 vCPUs (Intel Xeon), summing to 56 min.", "HSE06 single point (18 atoms, 18 k-points, spin-polarised): 1.9 min on 16 vCPUs (Intel Xeon).", "HSE06 DFPT permittivity and Born charges with their ground state (18 atoms, 18 k-points, further k-points of its own for the field's response, spin-polarised): 3.0 min on 32 vCPUs (Intel Xeon).", "PBEsol+U single point, 2 runs (18 atoms, spin-polarised): 13 s (36 k-points) and 26 s (168 k-points) on 4 vCPUs.", "PBEsol+U relaxation (18 atoms, 36 k-points, spin-polarised, 5 steps): 53 s on 4 vCPUs (Intel Xeon Platinum 8488C).", "PBEsol+U single point with band energies, 3 runs (18 atoms, 168 k-points, spin-polarised): from 69 s (bands at 90 k-points) to 2.2 min (bands at 35 k-points) on 4 vCPUs (Intel Xeon), summing to 5.5 min.", "PBEsol+U DFPT Γ-point phonons, permittivity and Born charges with their ground state (18 atoms, 60 k-points, further k-points of its own for the field's response, spin-polarised): 3.4 min on 16 vCPUs (Intel Xeon).", "Together these used 23 vCPU-hours."]}}